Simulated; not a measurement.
{"material": "amorphous SiO₂/largely crystalline HfO₂ with an oxide layer of 75% Nb and 25% Lu", "family": "dipole layers between amorphous silica and largely crystalline hafnia", "design": {"dopant": "Lu", "codopant": "Nb", "share": 75}, "added_cations_1e14_per_cm2": {"Lu": 1.81, "Nb": 5.44}, "method": "Learned potentials made this structure. NEP89 quenched the two films, and PET-MAD relaxed them, and then, with every mass set to 25 u, melted the middle of the stack at 5000 K, held it at 3200 K for 4.5 ps, cooled it to 1400 K in 9 ps and then to 100 K, and relaxed it. r²SCAN at 500 eV (PAW, Γ point, dipole correction) then relaxed it for up to 12 steps, towards 0.12 eV/Å. Atoms tagged 0 stayed where the potentials put them, and those tagged 2 moved as one body. The undoped stacks' and crystalline oxides' values were calculated beforehand in the DFT code, with the same PAW files. A threshold shift is the vacuum step of a blank, which is the same stack with a layer of HfO₂, less this stack's.", "check_against_measurements": "This method missed its check: for six elements, differences between mean shifts were 0.32 V off, where 0.25 was allowed and predicting no change gives 0.44. That supports a large change's direction, and not its size. The other quantities are unchecked. No measured shift was compared for Lu. No measured shift was compared for Nb.", "limits": "There is no silicon channel, gate metal or fixed charge, and the layer was put at the interface by hand. The potentials have no explicit long-range electrostatics. PET-MAD's energies favour large dipoles more than r²SCAN's do, so it probably exaggerates differences between layers. The slab's free faces can set its gap. The melt's height is fixed by an assumed volume for each oxide, which the added thickness mostly repeats.", "note": "This is one small glass. Its step scatters from glass to glass by 0.6 to 1.2 V, depending on the layer, so only the mean of many is a prediction. A state's shares are as the DFT code divides it among the atoms, and another division would give other shares.", "zero_of_the_shifts": "The blank only adds HfO₂ to HfO₂, which should shift nothing, yet its vacuum step lies 0.26 ± 0.05 V from that of the stack with no layer, for an unknown cause. So the zero of these shifts is unsure by about that much, and those from the blank were mostly more negative than the measured ones. This layer's mean shift is negative from the blank and positive from the stack with no layer, so the calculation doesn't show which way it moves a threshold.", "threshold_shift_of_all_cells_V": {"mean": -0.07, "standard_error": 0.066, "cells": 128, "mean_from_the_stack_with_no_layer": 0.194}, "r2SCAN": {"vacuum_step_hafnia_less_silica_eV": -1.596, "slab_gap_eV": 3.518, "highest_filled_state_shares": {"O": 0.95, "Si": 0.0, "Hf": 0.05, "Nb": 0.0, "Lu": 0.0}, "lowest_empty_state_shares": {"O": 0.3, "Si": 0.03, "Hf": 0.0, "Nb": 0.66, "Lu": 0.0}, "threshold_shift_V": 0.052, "largest_force_left_eV_per_angstrom": 0.106, "dopants": {"Lu": {"effective_coordination_number": 5.96, "oxygen_bond_angstrom": 2.237, "share_of_its_oxygens_on_Si": 0.08, "share_of_its_oxygens_on_Hf": 0.83}, "Nb": {"effective_coordination_number": 4.72, "oxygen_bond_angstrom": 1.926, "share_of_its_oxygens_on_Si": 0.36, "share_of_its_oxygens_on_Hf": 0.54}}, "Si_O_Si_bridges": 42, "oxygens_on_one_Si": 12, "O_O_bonds": 0}, "structure_from_the_learned_potentials": {"cell_angstrom": [10.5, 10.5, 30.0], "elements": "O Si Si Si O O O Si O O O O O O O Si O O Si Si O O Si O O Si O O Si O Si O Si O Si O O O Si O O O O O Si Si O O O Si O O O O Si O O Si O O O O O Si O Si O Si Si Si O O O O O Hf O Hf O O Hf Hf Hf Hf Hf O O O Hf O O O O Hf O Hf O O O O O O O O O O O O O Hf O Hf Hf O Hf Hf O O O O Hf Hf O O O Hf O O Hf O Hf Hf Hf O O O Hf O O O O Hf O O Nb Nb Nb O O O O Nb O O O O O O Nb Lu O O O Lu Nb O O O O O", "tags": "11101010011010101100010010001110100001111110111101101010100001010011101011112111111121212122222122121222122212212221111121112221112222112212212111111111111111111111111111", "positions_angstrom": [[4.327, 1.323, 16.456], [6.173, 8.522, 10.529], [1.462, 0.603, 11.666], [6.634, 8.382, 7.641], [1.381, 6.816, 17.109], [3.826, 2.789, 8.956], [7.245, 8.554, 11.739], [9.465, 2.589, 8.409], [0.504, 2.255, 7.945], [7.982, 5.482, 13.08], [0.998, 7.492, 10.907], [0.215, 10.23, 7.902], [3.993, 5.131, 10.074], [9.564, 5.928, 6.221], [4.953, 9.465, 10.995], [0.152, 10.073, 6.267], [10.203, 4.424, 11.969], [5.724, 6.985, 10.422], [8.408, 1.641, 5.972], [4.251, 2.934, 7.416], [5.741, 6.997, 7.643], [3.124, 8.314, 12.485], [5.97, 5.375, 7.564], [7.142, 5.053, 6.5], [6.301, 4.53, 11.372], [5.689, 0.572, 6.234], [8.088, 7.968, 7.098], [10.138, 7.206, 8.532], [0.274, 3.203, 11.076], [0.742, 1.993, 12.093], [5.594, 5.401, 10.251], [8.391, 1.663, 7.607], [3.254, 3.685, 10.214], [6.766, 9.087, 9.083], [2.854, 0.858, 6.28], [1.548, 0.157, 5.608], [4.211, 0.313, 5.564], [1.184, 0.565, 10.084], [10.04, 7.578, 10.123], [7.831, 0.583, 11.678], [1.624, 6.986, 14.48], [8.157, 8.995, 17.474], [1.621, 3.694, 10.252], [4.683, 4.481, 7.117], [8.482, 9.584, 11.83], [4.562, 2.905, 13.006], [10.115, 6.935, 13.007], [9.624, 2.628, 10.046], [3.076, 2.492, 6.355], [1.438, 5.929, 15.735], [9.055, 6.418, 10.73], [6.43, 4.784, 9.0], [9.467, 9.059, 10.618], [9.149, 4.119, 8.012], [6.936, 4.289, 12.816], [2.651, 0.53, 7.89], [3.697, 3.209, 11.694], [9.586, 7.378, 6.998], [9.504, 0.503, 5.573], [8.792, 3.213, 5.573], [6.974, 1.133, 5.383], [3.052, 0.485, 11.834], [6.045, 9.573, 6.728], [3.971, 9.708, 12.248], [5.433, 1.809, 7.271], [8.686, 4.574, 6.518], [0.959, 9.818, 12.569], [7.147, 1.447, 12.888], [9.331, 5.78, 12.21], [1.196, 0.878, 8.524], [5.574, 1.708, 12.594], [10.424, 8.464, 6.101], [8.413, 2.988, 20.877], [10.443, 2.783, 18.622], [1.391, 2.541, 20.856], [6.346, 7.897, 16.939], [10.158, 1.276, 22.802], [3.23, 3.895, 20.467], [1.419, 7.817, 20.976], [10.036, 5.432, 19.247], [4.825, 1.05, 18.471], [10.254, 3.829, 20.419], [10.291, 9.225, 20.518], [6.622, 9.351, 20.492], [6.658, 5.055, 24.19], [7.103, 5.2, 19.224], [4.909, 9.007, 24.555], [4.891, 2.568, 21.012], [4.909, 7.639, 23.084], [3.279, 2.455, 18.964], [3.154, 3.805, 22.604], [6.658, 6.523, 22.796], [10.161, 3.804, 22.607], [10.157, 5.054, 24.193], [3.156, 1.276, 22.799], [10.138, 3.105, 16.513], [4.905, 3.758, 24.555], [1.41, 9.004, 24.556], [4.934, 5.089, 20.695], [10.157, 6.524, 22.8], [4.83, 10.389, 20.267], [1.41, 3.757, 24.567], [1.407, 0.947, 24.617], [8.408, 0.95, 24.616], [10.203, 1.934, 14.779], [8.404, 6.202, 24.614], [6.665, 3.803, 22.607], [4.909, 0.948, 24.609], [3.101, 5.299, 18.961], [4.908, 2.389, 23.083], [6.665, 9.052, 22.601], [1.502, 1.414, 19.112], [1.407, 7.639, 23.081], [1.407, 6.2, 24.614], [8.408, 7.641, 23.082], [1.403, 6.447, 19.329], [2.803, 10.434, 18.528], [8.575, 10.27, 20.244], [7.416, 0.79, 14.354], [3.068, 7.846, 19.036], [10.158, 10.301, 24.187], [3.131, 9.288, 20.448], [8.16, 3.773, 16.726], [4.847, 7.953, 20.999], [3.16, 6.524, 22.8], [6.66, 10.304, 24.186], [10.16, 9.053, 22.6], [5.224, 6.297, 17.465], [6.505, 3.678, 20.466], [8.46, 7.864, 20.924], [1.407, 2.392, 23.091], [8.41, 2.393, 23.088], [3.157, 10.3, 24.186], [8.413, 3.758, 24.565], [10.484, 8.015, 18.901], [6.452, 7.928, 19.093], [3.157, 5.053, 24.191], [6.662, 1.275, 22.796], [5.545, 4.074, 13.653], [4.91, 6.201, 24.617], [8.411, 9.007, 24.557], [4.704, 6.596, 19.378], [3.157, 9.052, 22.599], [1.428, 10.45, 20.677], [6.639, 4.566, 17.363], [9.307, 0.34, 14.855], [3.384, 3.157, 15.994], [7.814, 2.932, 12.877], [0.194, 4.86, 15.802], [1.725, 2.502, 16.721], [8.783, 1.256, 16.738], [1.268, 7.947, 12.782], [5.267, 9.7, 17.378], [10.34, 9.679, 15.818], [3.491, 2.6, 14.2], [5.563, 8.4, 15.243], [2.802, 9.369, 15.77], [9.143, 9.66, 13.313], [8.529, 0.125, 18.197], [1.303, 9.019, 17.234], [5.124, 3.881, 16.41], [4.581, 10.158, 13.666], [1.453, 5.018, 20.792], [8.541, 6.884, 18.913], [4.469, 9.953, 15.558], [2.73, 4.907, 15.729], [7.668, 6.342, 16.956], [6.805, 0.509, 18.903], [10.499, 0.026, 18.535], [6.04, 2.974, 18.592]]}, "structure_after_r2SCAN": {"cell_angstrom": [10.5, 10.5, 30.0], "elements": "O Si Si Si O O O Si O O O O O O O Si O O Si Si O O Si O O Si O O Si O Si O Si O Si O O O Si O O O O O Si Si O O O Si O O O O Si O O Si O O O O O Si O Si O Si Si Si O O O O O Hf O Hf O O Hf Hf Hf Hf Hf O O O Hf O O O O Hf O Hf O O O O O O O O O O O O O Hf O Hf Hf O Hf Hf O O O O Hf Hf O O O Hf O O Hf O Hf Hf Hf O O O Hf O O O O Hf O O Nb Nb Nb O O O O Nb O O O O O O Nb Lu O O O Lu Nb O O O O O", "tags": "11101010011010101100010010001110100001111110111101101010100001010011101011112111111121212122222122121222122212212221111121112221112222112212212111111111111111111111111111", "positions_angstrom": [[4.533, 0.927, 16.366], [6.165, 8.499, 10.499], [1.484, 0.508, 11.672], [6.634, 8.382, 7.641], [1.642, 6.406, 16.97], [3.826, 2.789, 8.956], [7.221, 8.528, 11.712], [9.465, 2.589, 8.409], [0.504, 2.255, 7.945], [8.045, 5.392, 13.131], [1.042, 7.367, 10.908], [0.215, 10.23, 7.902], [4.019, 5.083, 10.169], [9.564, 5.928, 6.221], [4.924, 9.43, 10.907], [0.152, 10.073, 6.267], [10.27, 4.342, 12.021], [5.721, 6.963, 10.406], [8.408, 1.641, 5.972], [4.251, 2.934, 7.416], [5.741, 6.997, 7.643], [3.175, 8.242, 12.467], [5.97, 5.375, 7.564], [7.142, 5.053, 6.5], [6.397, 4.536, 11.367], [5.689, 0.572, 6.234], [8.088, 7.968, 7.098], [10.138, 7.206, 8.532], [0.307, 3.127, 11.101], [0.754, 1.894, 12.092], [5.62, 5.378, 10.276], [8.391, 1.663, 7.607], [3.297, 3.627, 10.252], [6.766, 9.087, 9.083], [2.854, 0.858, 6.28], [1.548, 0.157, 5.608], [4.211, 0.313, 5.564], [1.242, 0.518, 10.077], [10.074, 7.466, 10.132], [8.072, 0.502, 11.66], [1.814, 6.596, 14.323], [8.374, 8.604, 17.306], [1.669, 3.628, 10.314], [4.683, 4.481, 7.117], [8.536, 9.448, 11.808], [4.711, 2.689, 12.936], [10.172, 6.848, 13.039], [9.648, 2.615, 10.046], [3.076, 2.492, 6.355], [1.679, 5.546, 15.578], [9.105, 6.308, 10.762], [6.43, 4.784, 9.0], [9.5, 8.934, 10.594], [9.149, 4.119, 8.012], [7.019, 4.196, 12.792], [2.651, 0.53, 7.89], [3.813, 3.047, 11.665], [9.586, 7.378, 6.998], [9.504, 0.503, 5.573], [8.792, 3.213, 5.573], [6.974, 1.133, 5.383], [3.071, 0.407, 11.902], [6.045, 9.573, 6.728], [4.016, 9.626, 12.216], [5.433, 1.809, 7.271], [8.686, 4.574, 6.518], [0.97, 9.693, 12.526], [7.345, 1.351, 12.853], [9.387, 5.687, 12.253], [1.196, 0.878, 8.524], [5.768, 1.545, 12.501], [10.424, 8.464, 6.101], [8.652, 2.542, 20.743], [10.682, 2.328, 18.512], [1.623, 2.084, 20.736], [6.556, 7.492, 16.773], [10.397, 0.813, 22.663], [3.471, 3.444, 20.332], [1.645, 7.349, 20.833], [10.26, 4.978, 19.111], [5.056, 0.606, 18.357], [10.492, 3.381, 20.285], [10.522, 8.762, 20.382], [6.857, 8.898, 20.358], [6.897, 4.592, 24.051], [7.33, 4.775, 19.091], [5.148, 8.544, 24.416], [5.139, 2.109, 20.867], [5.148, 7.176, 22.945], [3.502, 2.001, 18.841], [3.392, 3.341, 22.465], [6.897, 6.06, 22.657], [10.4, 3.341, 22.468], [10.396, 4.59, 24.054], [3.395, 0.812, 22.66], [10.394, 2.734, 16.398], [5.144, 3.294, 24.416], [1.649, 8.54, 24.417], [5.175, 4.63, 20.561], [10.396, 6.06, 22.661], [5.053, 9.922, 20.134], [1.649, 3.294, 24.428], [1.646, 0.483, 24.478], [8.647, 0.487, 24.477], [10.438, 1.602, 14.677], [8.643, 5.738, 24.475], [6.904, 3.339, 22.468], [5.148, 0.485, 24.47], [3.349, 4.839, 18.826], [5.147, 1.926, 22.944], [6.904, 8.589, 22.462], [1.725, 0.957, 19.009], [1.646, 7.175, 22.942], [1.646, 5.737, 24.475], [8.647, 7.177, 22.943], [1.643, 5.991, 19.182], [3.013, 9.974, 18.399], [8.803, 9.815, 20.127], [7.643, 0.7, 14.308], [3.317, 7.385, 18.91], [10.397, 9.837, 24.048], [3.363, 8.822, 20.316], [8.396, 3.365, 16.59], [5.092, 7.488, 20.86], [3.398, 6.061, 22.661], [6.899, 9.84, 24.047], [10.399, 8.59, 22.461], [5.448, 5.896, 17.314], [6.744, 3.227, 20.319], [8.696, 7.404, 20.776], [1.646, 1.928, 22.952], [8.649, 1.93, 22.95], [3.396, 9.837, 24.047], [8.652, 3.295, 24.426], [10.717, 7.564, 18.755], [6.689, 7.499, 18.94], [3.396, 4.589, 24.052], [6.9, 0.811, 22.657], [5.634, 3.889, 13.602], [5.148, 5.737, 24.478], [8.65, 8.544, 24.418], [4.954, 6.142, 19.243], [3.396, 8.589, 22.46], [1.664, 9.984, 20.565], [6.88, 4.156, 17.222], [9.505, 0.035, 14.779], [3.608, 2.779, 15.908], [7.937, 2.864, 12.805], [0.433, 4.48, 15.67], [1.944, 2.128, 16.608], [9.022, 0.863, 16.656], [1.342, 7.791, 12.766], [5.48, 9.283, 17.254], [10.597, 9.345, 15.671], [3.683, 2.25, 14.122], [5.772, 8.054, 15.081], [2.999, 8.958, 15.61], [9.152, 9.345, 13.298], [8.751, -0.29, 18.09], [1.521, 8.6, 17.108], [5.368, 3.469, 16.285], [4.775, 9.985, 13.589], [1.694, 4.563, 20.642], [8.775, 6.452, 18.748], [4.66, 9.58, 15.444], [2.975, 4.53, 15.601], [7.888, 5.929, 16.805], [7.032, 0.076, 18.812], [10.714, -0.432, 18.443], [6.282, 2.538, 18.455]]}, "run_times": ["melt and quench of 2 cells with the learned potential PET-MAD, 64 runs (170 atoms): 2,197 to 5,024 s each on 4 vCPUs (AMD EPYC, Intel Xeon).", "r²SCAN relaxation, 128 runs (170 atoms): 110 to 1,292 s each on 16 vCPUs (AMD EPYC, Intel Xeon).", "HSE06 single point, 4 runs (170 atoms): 473 to 808 s each on 16 vCPUs (AMD EPYC, Intel Xeon)."]}